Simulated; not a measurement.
{"series": "Core levels after adsorption of the chlorosilanes on hydroxylated monoclinic ZrO₂(-111), with 4.5 bridging OH per nm²", "what_changes": "the number of Cl", "about": "These values are gathered from the members' own records, and the series may have further members that aren't given here. A pair of members is compared in the methods that have both. The methods disagree on it if two put it in opposite orders, each by more than any stated margin, and it's otherwise too close to tell if one is within that margin. Signs are counted likewise. A percentage is null where the mean size is within the margin. Agreement between methods doesn't show that they're right.", "quantities": [{"quantity": "Si 2p3/2 binding energy from the clean face's vacuum level, in eV", "methods_and_checks": ["Plane-wave PAW DFT in VASP 6.6.1, as the difference of total energies with and without a core hole, corrected on a surface for the hole's periodic images. Each functional takes the same structure, which r²SCAN+rVV10 in our DFT code relaxed, mostly from a learned potential's proposal. Each element's binding energies are tied to one measured line, so the functionals' agreement on their size shows little, and it's their changes between members that test them. The runs have a frozen core, and on our test molecules r²SCAN's 2p shifts of Al, Si, P and S were on average 6 to 7% larger than all-electron PySCF's, by up to 0.6 eV, and some metals' were off by as large a share or more. A small shift whose initial- and final-state parts nearly cancel can be off by a larger one. A member with unlike atoms of an element gives the sort that its note names. Unless the quantity names an element, that atom can be of another element from one member to the next, as the one that binds comes first. Outside metals each face has its own zero, its vacuum level, so a change of binding energy between faces includes that of their potentials, and spectra wouldn't show it as it stands. Members can differ in their site and coverage, and their own records have the known errors."], "members": [{"member": "SiH4", "note": "2p3/2 of Si in SiH4, bonded to 4 H, and to 2 O of the surface; its sort is unchecked against measurements", "r²SCAN": 105.22, "HSE06": 105.3, "PBEsol": 105.14}, {"member": "SiH2Cl2", "note": "2p3/2 of Si in SiH2Cl2, bonded to 2 H and 2 Cl, and to 2 O of the surface; its sort is unchecked against measurements", "r²SCAN": 106.27, "HSE06": 106.37, "PBEsol": 106.11}, {"member": "SiHCl3", "note": "2p3/2 of Si in SiHCl3, bonded to H and 3 Cl, and to 2 O of the surface; its sort is unchecked against measurements", "r²SCAN": 106.84, "HSE06": 106.95, "PBEsol": 106.65}, {"member": "SiCl4", "note": "2p3/2 of Si in SiCl4, bonded to 4 Cl, and to 2 O of the surface; its own record has a doubt; its sort is unchecked against measurements", "r²SCAN": 107.76, "HSE06": 107.88, "PBEsol": 107.53}], "agreement": {"margin": 0.1, "all methods": {"on_each_member's_sign": {"agree": 4, "disagree": 0}, "on_each_pair's_order": {"agree": 6, "disagree": 0}}, "HSE06 against r²SCAN": {"on_each_member's_sign": {"agree": 4, "disagree": 0}, "on_each_pair's_order": {"agree": 6, "disagree": 0}, "mean_difference": 0.102, "mean_absolute_difference_as_percent_of_the_mean_size": 0.1, "mean_absolute_difference_in_changes_between_members_as_percent_of_their_mean_size": 1.6}, "PBEsol against r²SCAN": {"on_each_member's_sign": {"agree": 4, "disagree": 0}, "on_each_pair's_order": {"agree": 6, "disagree": 0}, "mean_difference": -0.165, "mean_absolute_difference_as_percent_of_the_mean_size": 0.2, "mean_absolute_difference_in_changes_between_members_as_percent_of_their_mean_size": 5.9}}}, {"quantity": "shift of the named atom's line from the free molecule's, in eV", "methods_and_checks": ["Plane-wave PAW DFT in VASP 6.6.1, as the difference of total energies with and without a core hole, corrected on a surface for the hole's periodic images. Each functional takes the same structure, which r²SCAN+rVV10 in our DFT code relaxed, mostly from a learned potential's proposal. Each element's binding energies are tied to one measured line, so the functionals' agreement on their size shows little, and it's their changes between members that test them. The runs have a frozen core, and on our test molecules r²SCAN's 2p shifts of Al, Si, P and S were on average 6 to 7% larger than all-electron PySCF's, by up to 0.6 eV, and some metals' were off by as large a share or more. A small shift whose initial- and final-state parts nearly cancel can be off by a larger one. A member with unlike atoms of an element gives the sort that its note names. Unless the quantity names an element, that atom can be of another element from one member to the next, as the one that binds comes first. Outside metals each face has its own zero, its vacuum level, so a change of binding energy between faces includes that of their potentials, and spectra wouldn't show it as it stands. Members can differ in their site and coverage, and their own records have the known errors."], "members": [{"member": "SiH4", "note": "2p3/2 of Si in SiH4, bonded to 4 H, and to 2 O of the surface; counted from free SiH4's Si bonded to 4 H; its sort is unchecked against measurements", "r²SCAN": -1.88, "HSE06": -1.8, "PBEsol": -1.96}, {"member": "SiH2Cl2", "note": "2p3/2 of Si in SiH2Cl2, bonded to 2 H and 2 Cl, and to 2 O of the surface; counted from free SiH2Cl2's Si bonded to 2 H and 2 Cl; its sort is unchecked against measurements", "r²SCAN": -2.58, "HSE06": -2.52, "PBEsol": -2.63}, {"member": "SiHCl3", "note": "2p3/2 of Si in SiHCl3, bonded to H and 3 Cl, and to 2 O of the surface; counted from free SiHCl3's Si bonded to H and 3 Cl; its sort is unchecked against measurements", "r²SCAN": -2.71, "HSE06": -2.65, "PBEsol": -2.73}, {"member": "SiCl4", "note": "2p3/2 of Si in SiCl4, bonded to 4 Cl, and to 2 O of the surface; counted from free SiCl4's Si bonded to 4 Cl; its own record has a doubt; its sort is unchecked against measurements", "r²SCAN": -2.44, "HSE06": -2.39, "PBEsol": -2.45}], "agreement": {"margin": 0.1, "all methods": {"on_each_member's_sign": {"agree": 4, "disagree": 0}, "on_each_pair's_order": {"agree": 5, "disagree": 0, "too_close_to_tell": 1}}, "HSE06 against r²SCAN": {"on_each_member's_sign": {"agree": 4, "disagree": 0}, "on_each_pair's_order": {"agree": 6, "disagree": 0}, "mean_difference": 0.0625, "mean_absolute_difference_as_percent_of_the_mean_size": 2.6, "mean_absolute_difference_in_changes_between_members_as_percent_of_their_mean_size": 3.4}, "PBEsol against r²SCAN": {"on_each_member's_sign": {"agree": 4, "disagree": 0}, "on_each_pair's_order": {"agree": 5, "disagree": 0, "too_close_to_tell": 1}, "mean_difference": -0.04, "mean_absolute_difference_as_percent_of_the_mean_size": 1.7, "mean_absolute_difference_in_changes_between_members_as_percent_of_their_mean_size": 9.1}}}, {"quantity": "shift from the substrate's own line, of a surface atom that the species has changed, in eV", "methods_and_checks": ["Plane-wave PAW DFT in VASP 6.6.1, as the difference of total energies with and without a core hole, corrected on a surface for the hole's periodic images. Each functional takes the same structure, which r²SCAN+rVV10 in our DFT code relaxed, mostly from a learned potential's proposal. Each element's binding energies are tied to one measured line, so the functionals' agreement on their size shows little, and it's their changes between members that test them. The runs have a frozen core, and on our test molecules r²SCAN's 2p shifts of Al, Si, P and S were on average 6 to 7% larger than all-electron PySCF's, by up to 0.6 eV, and some metals' were off by as large a share or more. A small shift whose initial- and final-state parts nearly cancel can be off by a larger one. A member with unlike atoms of an element gives the sort that its note names. Unless the quantity names an element, that atom can be of another element from one member to the next, as the one that binds comes first. Outside metals each face has its own zero, its vacuum level, so a change of binding energy between faces includes that of their potentials, and spectra wouldn't show it as it stands. Members can differ in their site and coverage, and their own records have the known errors."], "members": [{"member": "SiH4", "note": "1s of surface O bonded to 3 Zr, and to Si of the species; its sort is unchecked against measurements", "r²SCAN": 0.28, "HSE06": 0.32, "PBEsol": 0.28}, {"member": "SiH2Cl2", "note": "3d5/2 of surface Zr bonded to 6 O, and to Cl of the species; its sort is unchecked against measurements", "r²SCAN": 0.13, "HSE06": 0.13, "PBEsol": 0.12}, {"member": "SiHCl3", "note": "3d5/2 of surface Zr bonded to 6 O, and to Cl of the species; its sort is unchecked against measurements", "r²SCAN": 0.18, "HSE06": 0.18, "PBEsol": 0.16}, {"member": "SiCl4", "note": "3d5/2 of surface Zr bonded to 6 O, and to Cl of the species; its own record has a doubt; its sort is unchecked against measurements", "r²SCAN": 0.18, "HSE06": 0.2, "PBEsol": 0.16}], "agreement": {"margin": 0.1, "all methods": {"on_each_member's_sign": {"agree": 4, "disagree": 0}, "on_each_pair's_order": {"agree": 1, "disagree": 0, "too_close_to_tell": 5}}, "HSE06 against r²SCAN": {"on_each_member's_sign": {"agree": 4, "disagree": 0}, "on_each_pair's_order": {"agree": 1, "disagree": 0, "too_close_to_tell": 5}, "mean_difference": 0.015, "mean_absolute_difference_as_percent_of_the_mean_size": 7.8, "mean_absolute_difference_in_changes_between_members_as_percent_of_their_mean_size": null}, "PBEsol against r²SCAN": {"on_each_member's_sign": {"agree": 4, "disagree": 0}, "on_each_pair's_order": {"agree": 1, "disagree": 0, "too_close_to_tell": 5}, "mean_difference": -0.0125, "mean_absolute_difference_as_percent_of_the_mean_size": 6.5, "mean_absolute_difference_in_changes_between_members_as_percent_of_their_mean_size": null}}}, {"quantity": "Cl 2p3/2 binding energy from the clean face's vacuum level, in eV", "methods_and_checks": ["Plane-wave PAW DFT in VASP 6.6.1, as the difference of total energies with and without a core hole, corrected on a surface for the hole's periodic images. Each functional takes the same structure, which r²SCAN+rVV10 in our DFT code relaxed, mostly from a learned potential's proposal. Each element's binding energies are tied to one measured line, so the functionals' agreement on their size shows little, and it's their changes between members that test them. The runs have a frozen core, and on our test molecules r²SCAN's 2p shifts of Al, Si, P and S were on average 6 to 7% larger than all-electron PySCF's, by up to 0.6 eV, and some metals' were off by as large a share or more. A small shift whose initial- and final-state parts nearly cancel can be off by a larger one. A member with unlike atoms of an element gives the sort that its note names. Unless the quantity names an element, that atom can be of another element from one member to the next, as the one that binds comes first. Outside metals each face has its own zero, its vacuum level, so a change of binding energy between faces includes that of their potentials, and spectra wouldn't show it as it stands. Members can differ in their site and coverage, and their own records have the known errors."], "members": [{"member": "SiH2Cl2", "note": "2p3/2 of Cl in SiH2Cl2, bonded to Si, and to Zr of the surface; its sort is unchecked against measurements", "r²SCAN": 203.1, "HSE06": 203.09, "PBEsol": 203.17}, {"member": "SiHCl3", "note": "2p3/2 of Cl in SiHCl3, bonded to Si, and to Zr of the surface; its sort is unchecked against measurements", "r²SCAN": 203.25, "HSE06": 203.26, "PBEsol": 203.31}, {"member": "SiCl4", "note": "2p3/2 of Cl in SiCl4, bonded to Si, and to Zr of the surface; its own record has a doubt; its sort is unchecked against measurements", "r²SCAN": 203.27, "HSE06": 203.28, "PBEsol": 203.31}], "agreement": {"margin": 0.1, "all methods": {"on_each_member's_sign": {"agree": 3, "disagree": 0}, "on_each_pair's_order": {"agree": 2, "disagree": 0, "too_close_to_tell": 1}}, "HSE06 against r²SCAN": {"on_each_member's_sign": {"agree": 3, "disagree": 0}, "on_each_pair's_order": {"agree": 2, "disagree": 0, "too_close_to_tell": 1}, "mean_difference": 0.00333, "mean_absolute_difference_as_percent_of_the_mean_size": 0.0, "mean_absolute_difference_in_changes_between_members_as_percent_of_their_mean_size": 11.8}, "PBEsol against r²SCAN": {"on_each_member's_sign": {"agree": 3, "disagree": 0}, "on_each_pair's_order": {"agree": 2, "disagree": 0, "too_close_to_tell": 1}, "mean_difference": 0.0567, "mean_absolute_difference_as_percent_of_the_mean_size": 0.0, "mean_absolute_difference_in_changes_between_members_as_percent_of_their_mean_size": 17.6}}}]}